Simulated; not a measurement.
{"formula": "YAsO4", "space_group": "I4_1/amd", "property": "relaxed structure and ground state", "method": {"name": "r²SCAN", "program": "dft", "in_general": "The crystal is relaxed with density functional theory in a plane-wave PAW code, using r²SCAN, a meta-GGA functional, with spin. DFT starts from a learned potential's guess (PET-MAD or PET-OMat) where that lies near the starting structure, and from the starting structure too where the guess goes far. A few collinear magnetic orders are tried wherever a moment survives, and the relaxation keeps the starting symmetry unless such an order lowers it. All this is at 0 K, for perfectly ordered crystals, without zero-point energy, spin–orbit coupling, a Hubbard U or long-range dispersion forces."}, "values": {"volume_Å3_per_atom": 13.1, "density_g_per_cm3": 4.81, "formation_energy_eV_per_atom": -2.621, "cohesive_energy_eV_per_atom": 5.68, "band_gap_eV": 4.87, "least_direct_gap_eV": 4.87, "magnetic_order": "none"}, "structure": {"origin_choice": 2, "cell": {"a": 7.067, "c": 6.297}, "sites": [["Y", "4a", 0, 0.75, 0.125], ["As", "4b", 0, 0.25, 0.375], ["O", "16h", 0, 0.0686, 0.2008]], "relaxed_in": "r²SCAN", "starting_structure": "a calculated one from the Materials Project", "before_relaxation": {"space_group": "I4_1/amd", "origin_choice": 2, "cell": {"a": 7.068, "c": 6.311}, "sites": [["Y", "4a", 0, 0.75, 0.125], ["As", "4b", 0, 0.25, 0.375], ["O", "16h", 0, 0.0682, 0.2]]}}, "notes_on_the_results": {"notes": ["Relaxed YAsO₄: space group I4_1/amd, 12 atoms in the primitive cell, 13.10 Å³ per atom, 4.81 g/cm³", "Neighbours: Y has 8 O (4 at 2.30 and 4 at 2.42 Å). As has 4 O at 1.69 Å [AsO₄ tetrahedron, angles 99 to 115°]. O has 1 As at 1.69 Å and 2 Y at 2.30 and 2.42 Å. The shortest Y–Y distance is 3.87 Å.", "Formation energy: −2.621 eV per atom, from hcp Y (space group P6_3/mmc, ferromagnetic in r²SCAN, unlike the real metal; the moments lower it by about 40 meV per atom), black As (space group Cmce, not its usual form) and O₂ molecules.", "Magnetism: no moments survive from a start with parallel spins.", "Band gap (r²SCAN): 4.87 eV, direct, at Γ."]}, "run_times": {"this_calculation": ["r²SCAN single point, 2 runs (12 atoms): 6 s (256 k-points) and 8 s (4×4×4 k-mesh, spin-polarised) on 4 vCPUs (Intel Xeon).", "r²SCAN relaxation (12 atoms, 4×4×4 k-mesh, 4 steps): 5 s on 4 vCPUs (Intel Xeon 6975P-C).", "r²SCAN single point with band energies, 3 runs (12 atoms, 4×4×4 k-mesh): from 4 s (bands at 10 k-points) to 12 s (bands at 60 k-points) on 4 vCPUs, summing to 22 s.", "Together these used 2.7 vCPU-minutes."]}}